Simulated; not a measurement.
{"material": "amorphous SiO₂/largely crystalline HfO₂ with an oxide layer of 50% B and 50% Ca, at 10.9×10¹⁴ cations/cm²", "family": "thinner and thicker dipole layers between amorphous silica and largely crystalline hafnia", "design": {"dopant": "B", "codopant": "Ca", "share": 50, "cations": 12}, "added_cations_1e14_per_cm2": {"B": 5.44, "Ca": 5.44}, "method": "Learned potentials made this structure. NEP89 quenched the two films, and PET-MAD relaxed them, and then, with every mass set to 25 u, melted the middle of the stack at 5000 K, held it at 3200 K for 4.5 ps, cooled it to 1400 K in 9 ps and then to 100 K, and relaxed it. r²SCAN at 500 eV (PAW, Γ point, dipole correction) then relaxed it for up to 12 steps, towards 0.12 eV/Å. Atoms tagged 0 stayed where the potentials put them, and those tagged 2 moved as one body. The undoped stacks' and crystalline oxides' values were calculated beforehand in the DFT code, with the same PAW files. A threshold shift is the vacuum step of a blank, which is the same stack with a layer of HfO₂, less this stack's. The blank's layer has as many cations as this one. What HSE06 adds to the blank is taken from a blank with eight. No cell was tested for whether bonds still join the silica to the hafnia.", "check_against_measurements": "At this dose the method failed its check. With La, Al and Y, mean shifts from the blank were 0.37 V off, where predicting no shift gives 0.29, though the three came out in the measured order. From the stack with no layer, which wasn't the check's zero, they were 0.20 V off. The measured values were interpolated or scaled from other doses, and the other elements and quantities are unchecked at this one. No measured shift was compared for B. No measured shift was compared for Ca.", "limits": "There is no silicon channel, gate metal or fixed charge, and the layer was put at the interface by hand. The potentials have no explicit long-range electrostatics. PET-MAD's energies favour large dipoles more than r²SCAN's do, so it probably exaggerates differences between layers. The slab's free faces can set its gap. The melt's height is fixed by an assumed volume for each oxide, which the added thickness mostly repeats.", "note": "This is one small glass. Its step scatters from glass to glass by 0.6 to 1.2 V, depending on the layer, so only the mean of many is a prediction. A state's shares are as the DFT code divides it among the atoms, and another division would give other shares.", "zero_of_the_shifts": "The blank only adds HfO₂ to HfO₂, which should shift nothing, yet its vacuum step lies 0.41 ± 0.05 V from that of the stack with no layer, for an unknown cause. So the zero of these shifts is unsure by about that much, and those from the blank were mostly more negative than the measured ones.", "threshold_shift_of_all_cells_V": {"mean": -0.853, "standard_error": 0.074, "cells": 128, "mean_from_the_stack_with_no_layer": -0.443}, "r2SCAN": {"vacuum_step_hafnia_less_silica_eV": -1.921, "slab_gap_eV": 4.005, "highest_filled_state_shares": {"O": 0.95, "Si": 0.03, "Hf": 0.01, "Ca": 0.01, "B": 0.0}, "lowest_empty_state_shares": {"O": 0.39, "Si": 0.0, "Hf": 0.61, "Ca": 0.0, "B": 0.0}, "threshold_shift_V": -0.401, "largest_force_left_eV_per_angstrom": 0.074, "dopants": {"B": {"effective_coordination_number": 2.95, "oxygen_bond_angstrom": 1.376, "share_of_its_oxygens_on_Si": 0.06, "share_of_its_oxygens_on_Hf": 0.89}, "Ca": {"effective_coordination_number": 5.11, "oxygen_bond_angstrom": 2.367, "share_of_its_oxygens_on_Si": 0.37, "share_of_its_oxygens_on_Hf": 0.67}}, "Si_O_Si_bridges": 44, "oxygens_on_one_Si": 8, "O_O_bonds": 0}, "structure_from_the_learned_potentials": {"cell_angstrom": [10.5, 10.5, 30.0], "elements": "O O O O O Si Si O Si Si Si Si O O O O O O Si O O O Si O Si Si O Si Si O O O O O O Si O O O O Si O O O O Si Si Si O O O Si Si Si O O O O O O O Si O O O Si O O Si Si O O Hf Hf O Hf Hf O Hf O O O O O Hf O O O O Hf O O Hf Hf Hf Hf Hf O Hf O O Hf Hf O O O O O O O O Hf O O Hf O Hf O O O O O Hf O O Hf O O O O O Hf O O O O Hf O Hf O O O Hf O Ca B Ca O O Ca O B Ca Ca O O O O B O O O Ca O O B O O B O B", "tags": "111000101010110100111100010011000101110011101011010100111101110001110000212121122211121111122121111122212111222222222221211111122122211121121222111111111111111111111111111", "positions_angstrom": [[6.857, 0.626, 9.454], [1.024, 8.022, 9.493], [9.622, 9.543, 13.188], [3.056, 2.138, 5.447], [9.836, 2.84, 7.74], [6.588, 8.017, 8.697], [9.45, 6.3, 12.354], [6.633, 6.939, 7.492], [2.621, 8.239, 9.38], [5.746, 5.693, 7.004], [5.651, 4.699, 13.416], [9.728, 3.36, 6.185], [8.844, 10.395, 10.823], [1.864, 0.229, 11.421], [7.892, 8.933, 8.542], [10.272, 1.557, 12.325], [4.562, 0.267, 6.614], [6.863, 2.815, 7.68], [6.496, 7.052, 11.793], [2.075, 2.839, 11.832], [6.816, 3.575, 13.288], [6.517, 7.392, 10.208], [1.737, 2.535, 6.281], [1.404, 1.349, 7.357], [3.181, 6.99, 6.86], [0.602, 6.533, 9.994], [0.522, 5.616, 8.689], [4.098, 9.515, 7.481], [9.132, 0.339, 12.402], [3.778, 9.88, 12.902], [2.936, 9.624, 8.633], [5.341, 8.984, 8.37], [10.031, 4.957, 6.311], [7.992, 0.944, 13.413], [1.696, 6.51, 6.459], [1.083, 1.648, 11.338], [3.269, 8.514, 10.832], [2.168, 4.99, 13.38], [3.284, 7.019, 8.495], [5.412, 4.876, 8.366], [3.343, 10.068, 11.352], [0.577, 1.836, 9.821], [5.764, 5.649, 12.085], [1.871, 3.975, 7.049], [5.604, 5.395, 14.83], [6.883, 3.196, 6.085], [1.875, 6.404, 12.675], [2.732, 3.496, 13.181], [3.531, 8.483, 6.358], [7.993, 7.135, 12.528], [0.426, 2.668, 5.325], [4.295, 8.464, 13.559], [5.512, 3.273, 8.48], [0.095, 1.511, 8.312], [9.694, 6.524, 10.748], [0.372, 6.994, 13.041], [1.805, 6.136, 11.061], [9.392, 4.825, 12.835], [6.562, 4.777, 5.956], [4.28, 0.428, 10.36], [4.375, 3.592, 13.136], [8.287, 10.347, 9.279], [9.449, 0.382, 8.215], [4.343, 6.039, 6.28], [8.344, 2.953, 5.477], [5.706, 1.202, 10.462], [5.503, 2.752, 9.993], [5.66, 8.162, 12.648], [0.892, 5.282, 7.151], [4.426, 1.811, 6.238], [4.299, 2.592, 7.661], [5.72, 2.302, 5.39], [7.389, 1.775, 24.245], [10.482, 2.339, 20.766], [2.136, 0.631, 24.664], [8.872, 8.826, 17.305], [3.889, 1.781, 24.245], [0.354, 2.828, 18.904], [7.803, 1.513, 17.139], [2.134, 5.885, 24.672], [0.386, 3.034, 22.666], [9.136, 8.324, 24.614], [7.944, 3.446, 17.923], [4.065, 2.172, 20.354], [0.721, 0.889, 17.167], [5.641, 0.631, 24.668], [9.064, 5.24, 15.886], [4.802, 8.624, 15.041], [4.109, 9.64, 18.996], [7.544, 0.065, 19.951], [7.071, 5.689, 19.755], [0.384, 5.56, 22.858], [3.884, 7.035, 24.242], [5.985, 1.834, 13.832], [9.137, 9.692, 23.136], [2.358, 3.729, 18.619], [4.112, 8.232, 20.414], [5.586, 6.849, 21.044], [7.535, 7.596, 20.642], [9.076, 9.376, 20.973], [9.134, 5.883, 24.675], [0.386, 1.778, 24.245], [5.638, 9.696, 23.139], [5.934, 9.484, 20.99], [5.636, 5.887, 24.672], [1.086, 10.32, 18.912], [7.4, 9.973, 16.34], [9.879, 5.388, 18.952], [7.389, 0.31, 22.847], [5.636, 3.073, 24.619], [9.137, 3.069, 24.628], [2.136, 9.698, 23.136], [2.133, 8.326, 24.608], [0.386, 8.286, 22.655], [7.387, 7.032, 24.244], [0.386, 0.313, 22.85], [9.136, 4.442, 23.153], [7.396, 3.032, 22.666], [5.633, 8.327, 24.614], [4.28, 1.335, 14.83], [3.887, 8.287, 22.656], [3.061, 6.677, 19.628], [9.849, 4.137, 17.426], [9.787, 2.209, 16.438], [8.706, 1.541, 20.717], [2.883, 0.595, 19.636], [6.952, 2.218, 15.534], [7.391, 8.282, 22.658], [3.885, 5.559, 22.859], [2.607, 1.842, 18.034], [3.89, 0.313, 22.852], [5.636, 4.447, 23.15], [2.138, 3.072, 24.62], [9.348, 6.709, 20.839], [10.247, 8.024, 18.574], [2.319, 9.223, 20.919], [0.385, 7.034, 24.242], [1.641, 1.337, 20.997], [0.356, 8.799, 20.175], [9.135, 0.626, 24.666], [8.962, 0.209, 18.353], [7.388, 5.559, 22.858], [2.134, 4.445, 23.149], [3.888, 3.035, 22.663], [7.245, 3.27, 20.096], [3.963, 6.214, 18.681], [7.625, 8.959, 14.241], [10.406, 9.817, 16.358], [9.335, 7.654, 15.427], [0.687, 8.864, 14.519], [5.509, 4.431, 21.034], [2.943, 1.463, 15.002], [6.189, 5.289, 17.01], [5.4, 9.002, 17.149], [1.355, 4.423, 17.161], [7.427, 8.69, 18.978], [2.282, 2.563, 14.418], [6.559, 1.274, 18.764], [3.509, 3.008, 21.231], [5.983, 1.083, 12.006], [2.11, 0.603, 15.684], [9.357, 4.287, 20.976], [8.934, 3.172, 14.114], [4.935, 7.07, 18.271], [2.947, 7.468, 13.339], [8.707, 6.565, 15.997], [4.009, 4.881, 18.289], [2.487, 3.903, 20.937], [5.972, 5.604, 20.565], [7.707, 6.987, 16.857], [9.528, 5.477, 20.234]]}, "structure_after_r2SCAN": {"cell_angstrom": [10.5, 10.5, 30.0], "elements": "O O O O O Si Si O Si Si Si Si O O O O O O Si O O O Si O Si Si O Si Si O O O O O O Si O O O O Si O O O O Si Si Si O O O Si Si Si O O O O O O O Si O O O Si O O Si Si O O Hf Hf O Hf Hf O Hf O O O O O Hf O O O O Hf O O Hf Hf Hf Hf Hf O Hf O O Hf Hf O O O O O O O O Hf O O Hf O Hf O O O O O Hf O O Hf O O O O O Hf O O O O Hf O Hf O O O Hf O Ca B Ca O O Ca O B Ca Ca O O O O B O O O Ca O O B O O B O B", "tags": "111000101010110100111100010011000101110011101011010100111101110001110000212121122211121111122121111122212111222222222221211111122122211121121222111111111111111111111111111", "positions_angstrom": [[6.891, 0.642, 9.411], [1.06, 8.013, 9.558], [9.758, 9.365, 13.059], [3.056, 2.138, 5.447], [9.836, 2.84, 7.74], [6.588, 8.017, 8.697], [9.533, 6.151, 12.314], [6.633, 6.939, 7.492], [2.646, 8.235, 9.38], [5.746, 5.693, 7.004], [5.776, 4.521, 13.292], [9.728, 3.36, 6.185], [8.866, 10.329, 10.792], [1.93, 0.133, 11.423], [7.892, 8.933, 8.542], [10.343, 1.434, 12.313], [4.562, 0.267, 6.614], [6.863, 2.815, 7.68], [6.568, 6.903, 11.74], [2.157, 2.74, 11.759], [6.95, 3.406, 13.194], [6.569, 7.347, 10.186], [1.737, 2.535, 6.281], [1.404, 1.349, 7.357], [3.181, 6.99, 6.86], [0.657, 6.504, 9.998], [0.522, 5.616, 8.689], [4.098, 9.515, 7.481], [9.226, 0.189, 12.356], [3.88, 9.762, 12.885], [2.936, 9.624, 8.633], [5.341, 8.984, 8.37], [10.031, 4.957, 6.311], [8.083, 0.719, 13.407], [1.696, 6.51, 6.459], [1.147, 1.552, 11.312], [3.364, 8.463, 10.8], [2.309, 4.843, 13.335], [3.284, 7.019, 8.495], [5.412, 4.876, 8.366], [3.424, 10.003, 11.348], [0.599, 1.774, 9.821], [5.855, 5.48, 11.964], [1.871, 3.975, 7.049], [5.734, 5.22, 14.702], [6.883, 3.196, 6.085], [1.958, 6.244, 12.635], [2.86, 3.346, 13.103], [3.531, 8.483, 6.358], [8.05, 6.94, 12.514], [0.426, 2.668, 5.325], [4.373, 8.317, 13.506], [5.512, 3.273, 8.48], [0.095, 1.511, 8.312], [9.745, 6.482, 10.737], [0.456, 6.804, 13.018], [1.87, 6.032, 11.019], [9.515, 4.65, 12.704], [6.562, 4.777, 5.956], [4.328, 0.41, 10.374], [4.499, 3.425, 13.034], [8.299, 10.336, 9.26], [9.449, 0.382, 8.215], [4.343, 6.039, 6.28], [8.344, 2.953, 5.477], [5.754, 1.19, 10.439], [5.515, 2.74, 9.992], [5.737, 8.001, 12.609], [0.892, 5.282, 7.151], [4.426, 1.811, 6.238], [4.299, 2.592, 7.661], [5.72, 2.302, 5.39], [7.675, 1.432, 24.047], [10.782, 2.01, 20.565], [2.422, 0.289, 24.467], [9.086, 8.559, 17.122], [4.174, 1.439, 24.047], [0.622, 2.426, 18.665], [8.034, 1.275, 16.994], [2.419, 5.542, 24.475], [0.671, 2.692, 22.468], [9.422, 7.982, 24.416], [8.288, 3.172, 17.833], [4.308, 1.845, 20.147], [0.913, 0.62, 17.035], [5.926, 0.288, 24.47], [9.286, 4.992, 15.755], [4.871, 8.434, 14.988], [4.39, 9.294, 18.83], [7.817, -0.233, 19.783], [7.384, 5.373, 19.57], [0.669, 5.218, 22.66], [4.17, 6.692, 24.044], [6.13, 1.675, 13.804], [9.422, 9.35, 22.938], [2.63, 3.344, 18.399], [4.382, 7.89, 20.238], [5.878, 6.528, 20.84], [7.833, 7.285, 20.442], [9.354, 9.026, 20.769], [9.42, 5.54, 24.477], [0.671, 1.435, 24.048], [5.923, 9.353, 22.942], [6.218, 9.156, 20.808], [5.922, 5.544, 24.474], [1.334, 9.966, 18.737], [7.602, 9.746, 16.198], [10.373, 5.034, 18.804], [7.674, -0.033, 22.649], [5.921, 2.731, 24.422], [9.423, 2.727, 24.43], [2.421, 9.356, 22.938], [2.418, 7.984, 24.41], [0.671, 7.944, 22.458], [7.672, 6.689, 24.047], [0.671, -0.03, 22.652], [9.421, 4.099, 22.955], [7.681, 2.69, 22.468], [5.918, 7.985, 24.416], [4.44, 1.17, 14.802], [4.172, 7.944, 22.458], [3.297, 6.365, 19.436], [10.139, 3.846, 17.229], [9.984, 1.93, 16.243], [9.021, 1.205, 20.572], [3.142, 0.237, 19.445], [7.111, 2.132, 15.494], [7.676, 7.939, 22.46], [4.171, 5.217, 22.661], [2.873, 1.46, 17.832], [4.175, -0.03, 22.654], [5.922, 4.105, 22.952], [2.424, 2.73, 24.422], [9.665, 6.383, 20.62], [10.445, 7.724, 18.364], [2.594, 8.888, 20.736], [0.67, 6.691, 24.044], [1.921, 0.998, 20.808], [0.623, 8.422, 19.97], [9.42, 0.284, 24.468], [9.207, -0.053, 18.183], [7.674, 5.216, 22.661], [2.419, 4.103, 22.951], [4.174, 2.692, 22.465], [7.562, 2.964, 19.952], [4.202, 5.875, 18.502], [7.775, 8.768, 14.114], [10.604, 9.563, 16.2], [9.506, 7.414, 15.269], [0.913, 8.753, 14.342], [5.804, 4.116, 20.836], [3.09, 1.26, 14.883], [6.403, 4.959, 16.828], [5.663, 8.65, 17.02], [1.652, 4.0, 16.914], [7.671, 8.398, 18.795], [2.438, 2.364, 14.304], [6.841, 1.034, 18.662], [3.767, 2.676, 21.035], [6.106, 1.004, 11.957], [2.232, 0.363, 15.475], [9.667, 3.964, 20.782], [9.081, 3.005, 13.995], [5.186, 6.708, 18.084], [3.006, 7.348, 13.276], [8.895, 6.315, 15.839], [4.246, 4.541, 18.122], [2.742, 3.568, 20.756], [6.274, 5.287, 20.364], [7.872, 6.717, 16.678], [9.897, 5.147, 20.048]]}, "run_times": ["melt and quench of 2 cells with the learned potential PET-MAD, 64 runs (171 atoms): 2,069 to 6,524 s each on 4 vCPUs (AMD EPYC, Intel Xeon).", "r²SCAN relaxation, 128 runs (171 atoms): 123 to 849 s each on 16 vCPUs (AMD EPYC, Intel Xeon).", "HSE06 single point, 4 runs (171 atoms): 473 to 707 s each on 16 vCPUs (AMD EPYC)."]}